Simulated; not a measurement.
{"formula": "Sr3P14", "space_group": "P2_1/c", "property": "point defect", "of": {"defect": "C on P's site", "site": ["P", "4e", 0.2526, 0.0021, 0.684]}, "method": {"name": "HSE06 supercell at one k-point, with the atoms held where r²SCAN left them after a search in PBEsol, and corrected for its size", "program": "VASP 6.6.1, with our DFT code for the band gap and the permittivities, and pydefect 0.10.1 for the correction", "known_error": "Only two deep acceptors' levels were checked, which were 0.06 and 0.13 eV deeper than measured."}, "notes": ["Charges from +1 to −1 were calculated, in a supercell of 68 atoms whose images lie 11.8 Å apart. There, at one mean-value k-point, away from Γ, VASP relaxed eleven defect structures with PBEsol, and then, with r²SCAN, the best at each charge that the defect held. A relaxation stops, often at its first step in the second functional, once it is predicted to gain under 4 meV more in the first or 8 meV in the second, and that gain is counted. One that runs out of steps may have up to 50 meV left. The size correction (after Kumagai and Oba) uses a static permittivity of 12.0 to 15.0 by axis. Of three sites it is on the one that is lowest at a charge of −1, by 0.17 and 0.36 eV in PBEsol. Its other charges were started only there, and on another site its levels may differ. Of the seven sites that P has, only three were calculated.", "Only the nearest neighbours are listed, so longer bonds may be left out.", "The remaining notes are on the crystal's structure and ground state.", "The gap in r²SCAN is typically 20 to 30% too narrow, by our tests."], "caution": "Some of these results are doubtful; see the notes after them.", "structure": {"cell": {"a": 6.386, "b": 12.804, "c": 11.782, "beta": 122.72}, "sites": [["Sr", "2a", 0, 0, 0], ["Sr", "4e", 0.1954, 0.1578, 0.3872], ["P", "4e", 0.0273, 0.1472, 0.6461], ["P", "4e", 0.2454, 0.2273, 0.1376], ["P", "4e", 0.2526, 0.0021, 0.684], ["P", "4e", 0.2792, 0.0822, 0.859], ["P", "4e", 0.3796, 0.7079, 0.7287], ["P", "4e", 0.3888, 0.6758, 0.5485], ["P", "4e", 0.4266, 0.5516, 0.8186]], "relaxed_in": "r²SCAN", "starting_structure": "a calculated one from the Materials Project"}, "values": {"host_band_gap_eV": 2.54, "stable_charges": [1, 0, -1], "transition_levels": [{"charges": "+1/0", "above_valence_band_eV": 0.76, "below_conduction_band_eV": 1.78}, {"charges": "0/-1", "above_valence_band_eV": 0.77, "below_conduction_band_eV": 1.77}]}, "ground_state": {"method": "r²SCAN", "program": "our DFT code", "energy_above_hull_meV_per_atom": 3, "magnetic_order": "none"}, "notes_on_the_results": {"notes": ["VASP then ran HSE06 on three of the defect's structures and on the perfect cell, with the atoms held. Those are the states that were stable in r²SCAN or might become so, and the hybrid hasn't tested any other charge. The valence-band top is the perfect cell's highest level, moved by r²SCAN's step from its k-point to the true top, and the gap of 2.5 eV is HSE06's by our DFT code.", "As the Fermi level rises through the gap, the defect's charge goes from +1 to 0, then −1. (+1/0) lies 0.76 eV above the valence-band top and 1.78 eV below the conduction-band bottom. (0/−1) lies 0.77 eV above the valence-band top and 1.77 eV below the conduction-band bottom.", "Counting from the valence-band top, the study from r²SCAN's energies, in the same gap, has (+1/0) at 0.67 eV; (0/−1) at 0.82 eV.", "At a charge of −1, it has 3 P at 1.81 to 1.85 Å, where P had 3 P at 2.16 to 2.24 Å, and lies 0.3 Å off the site. At a charge of 0, with one unpaired electron and 58% of the atoms' spin on one P, it has 3 P at 1.76 to 1.85 Å, where P had 3 P at 2.16 to 2.24 Å, and lies 0.3 Å off the site. At a charge of +1, it has 3 P at 1.80 to 1.89 Å, where P had 3 P at 2.16 to 2.24 Å, and lies 0.5 Å off the site, and one P atom has moved 0.9 Å towards the defect's site.", "The charge 0 is stable by only 0.01 eV, which is within this method's error, so it may not be stable at all. HSE06 often makes so wide a gap too narrow, by a few tenths of an eV or, in the widest, by over 2 eV, so levels may lie further from one edge or both than is given, and one just inside the true gap may be missed."]}, "run_times": {"this_property": ["Our DFT code, r²SCAN single point (34 atoms, 12 k-points): 18 s on 4 vCPUs (AMD EPYC).", "Our DFT code, HSE06 single point with band energies (34 atoms, 12 k-points, bands at 6 k-points): 5.8 min on 32 vCPUs (AMD EPYC).", "Our DFT code, r²SCAN single point with band energies (34 atoms, 45 k-points, bands at 4 k-points): 15 s on 16 vCPUs (AMD EPYC).", "Our DFT code, r²SCAN DFPT Γ-point phonons, permittivity and Born charges with their ground state (34 atoms, 24 k-points, further k-points of its own for the field's response): 5.3 min on 16 vCPUs (Intel Xeon).", "pydefect, finite-size charge corrections, 12 runs: 2 to 3 s each on 4 vCPUs (AMD EPYC), summing to 25 s.", "Its runs, timed or not, include those on the perfect crystal, and the semilocal search for the defect's structures."]}}